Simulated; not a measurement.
{"formula": "GdCd4O(BO3)3", "space_group": "Cm", "property": "relaxed structure and ground state", "method": {"name": "RPBE", "program": "dft", "in_general": "The crystal is relaxed with density functional theory in a plane-wave PAW code, using RPBE, a GGA functional, with spin. DFT starts from a learned potential's guess (PET-MAD or PET-OMat) where that lies near the starting structure, and from the starting structure too where the guess goes far. A few collinear magnetic orders are tried wherever a moment survives, and the relaxation keeps the starting symmetry unless such an order lowers it. All this is at 0 K, for perfectly ordered crystals, without zero-point energy, spin–orbit coupling, a Hubbard U or long-range dispersion forces."}, "structure": {"cell": {"a": 8.157, "b": 16.25, "c": 3.591, "beta": 101.05}, "sites": [["Gd", "2a", 0.0072, 0, 0.0143], ["Cd", "4b", 0.1492, 0.3878, 0.328], ["Cd", "4b", 0.2746, 0.1814, 0.6621], ["B", "2a", 0.3789, 0, 0.7075], ["B", "4b", 0.4553, 0.3022, 0.088], ["O", "2a", 0.2051, 0, 0.6179], ["O", "2a", 0.8311, 0, 0.4316], ["O", "4b", 0.0922, 0.1443, 0.1089], ["O", "4b", 0.2988, 0.3258, 0.8856], ["O", "4b", 0.4649, 0.0746, 0.7524], ["O", "4b", 0.4703, 0.2266, 0.2706]], "relaxed_in": "RPBE", "starting_structure": "a measured one from the Crystallography Open Database", "before_relaxation": {"space_group": "Cm", "cell": {"a": 7.992, "b": 15.777, "c": 3.494, "beta": 100.22}, "sites": [["Gd", "2a", 0, 0, 0], ["Cd", "4b", 0.1487, 0.3878, 0.3389], ["Cd", "4b", 0.2664, 0.1782, 0.6449], ["B", "2a", 0.3818, 0, 0.7086], ["B", "4b", 0.4558, 0.3014, 0.0906], ["O", "2a", 0.2108, 0, 0.5966], ["O", "2a", 0.8248, 0, 0.4146], ["O", "4b", 0.094, 0.1472, 0.0786], ["O", "4b", 0.2939, 0.3209, 0.8846], ["O", "4b", 0.4627, 0.0771, 0.7616], ["O", "4b", 0.4752, 0.2303, 0.2996]]}}, "values": {"volume_Å3_per_atom": 12.98, "density_g_per_cm3": 5.68, "formation_energy_eV_per_atom": -1.875, "band_gap_eV": 1.94, "least_direct_gap_eV": 2.08, "magnetic_order": "antiferromagnetic", "net_spin_moment_μB_per_formula_unit": 0.0, "largest_atomic_spin_moment_μB": 6.79}, "measured": ["Measured at an unlisted temperature: a = 7.992 Å, b = 15.777 Å, c = 3.494 Å and β = 100.22° (Zou et al., Journal of Materials Chemistry, 2012; COD 7208618). The relaxed volume is 7.8% larger. In the measured cell, the relaxed fractional coordinates put every atom within 0.13 Å of its measured place."], "notes_on_the_results": {"notes": ["Relaxed GdCd₄O(BO₃)₃: space group Cm, 18 atoms in the primitive cell, 12.98 Å³ per atom, 5.68 g/cm³", "Neighbours: Gd has 6 O at 2.27 to 2.45 Å [GdO₆ octahedron, angles 76 to 104°; 2 more O at 3.29 Å]. Cd1 has 6 O at 2.33 to 2.42 Å [CdO₆ octahedron, angles 79 to 102°]. Cd2 has 6 O at 2.31 to 2.55 Å [2 more O at 3.00 to 3.01 Å]. B1 and B2 have 3 O at 1.39 to 1.41 Å. O1 has 1 B at 1.39 Å and 2 Gd at 2.35 and 2.44 Å. O2 has 2 Gd at 2.27 and 2.30 Å and 2 Cd at 2.33 Å. O3 has 1 B at 1.41 Å, 2 Cd at 2.32 and 2.46 Å and 1 Gd at 2.45 Å. O4, O5 and O6 have 1 B at 1.39 to 1.40 Å and 3 Cd at 2.31 to 2.55 Å. The shortest Cd–B distance is 2.74 Å, Gd–Gd 3.59 Å, Cd–Cd 3.59 Å and Gd–Cd 3.79 Å.", "Formation energy: −1.875 eV per atom, from ferromagnetic hcp Gd (space group P6_3/mmc), hcp Cd (space group P6_3/mmc), α-rhombohedral B (space group R-3m) and O₂ molecules.", "Magnetism: antiferromagnetic, with no net moment. Spins are opposed in all of the Gd–Gd pairs at 3.59 Å. The spins form alternating (1 1 −1) layers, 3.4 Å apart. The moments within atomic spheres, whose radii are about 0.4 of each atom's shortest bond and so grow with it, are Gd ±6.79 μB.", "This is the lowest state found from seven collinear starts. On the structure relaxed from parallel spins, rougher runs with fewer k-points give the states these energies in meV per Gd, by the share of Gd–Gd pairs that are opposed: this order (all at 3.59 Å, all at 8.16 Å and half at 9.09 Å), −3.2; all at 3.59 Å, none at 8.16 Å and all at 9.09 Å, −3.2; all at 3.59 Å, none at 8.16 Å and none at 9.09 Å, −3.2; half at 3.59 Å, all at 8.16 Å and half at 9.09 Å, −1.6; parallel, 0. With the full k-points, and relaxed only where that promised a gain, this state lies 3.2 meV per Gd below parallel spins. This order promised next to none, so its structure is the one to which the parallel start relaxed. The list leaves out further states, from 0.0 up.", "Band gap (RPBE): 1.94 eV, indirect. The least direct gap is 2.08 eV. That is in the zone of the magnetic cell, which is twice as large as the crystal's primitive cell and folds its bands."]}, "run_times": {"this_calculation": ["RPBE single point, 8 runs (spin-polarised): from 9 s (18 atoms, 24 k-points, light settings) to 25 s (36 atoms, 16 k-points, light settings) on 4 vCPUs (AMD EPYC), summing to 2.1 min.", "RPBE single point, 5 runs (spin-polarised): from 9 s (36 atoms, 20 k-points, light settings) to 82 s (36 atoms, 96 k-points) on 16 vCPUs, summing to 2.8 min.", "RPBE relaxation (18 atoms, 48 k-points, spin-polarised, 9 steps): 24 s on 16 vCPUs (Intel Xeon).", "RPBE single point with band energies, 3 runs (36 atoms, 96 k-points, spin-polarised): from 60 s (bands at 15 k-points) to 2.7 min (bands at 44 k-points) on 16 vCPUs (AMD EPYC), summing to 5.6 min.", "Together these used 2.5 vCPU-hours."]}}